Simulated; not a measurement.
{"formula": "Y2ScAu2", "space_group": "P4/mbm", "property": "Bader charges", "method": {"name": "r²SCAN, with Bader's analysis of the density", "program": "our DFT code", "known_error": "In our tests on over 100 crystals, our DFT code's and VASP's mean charges of an element differed by 0.01 e in the median, and by about 0.3 e at most, in perchlorates, where our DFT code's match a calculation with all the electrons."}, "notes": ["A Bader charge is not an oxidation state: in a salt it's usually smaller, and in an alloy it also counts how the atoms share the space.", "Our own script averages the atoms' charges, and gives any maximum of the density on a bond between two like atoms of a non-metal or metalloid to those atoms.", "Electrons between the atoms, as in an electride, count as an atom's unless the density has a maximum there.", "The values leave out spin–orbit coupling.", "The remaining notes are on the crystal's structure and ground state.", "r²SCAN can give a metal moments that are too large, or that the real one lacks, and can choose the wrong order."], "values": {"mean_charges_e": {"Y": 1.66, "Sc": 0.98, "Au": -2.15}, "mean_basin_volumes_Å3": {"Y": 16.5, "Sc": 19.4, "Au": 34.1}}, "structure": {"cell": {"a": 7.94, "c": 3.827}, "sites": [["Y", "4g", 0.1638, 0.6638, 0], ["Sc", "2b", 0, 0, 0.5], ["Au", "4h", 0.3647, 0.8647, 0.5]], "relaxed_in": "r²SCAN", "starting_structure": "a calculated one from the Alexandria database"}, "ground_state": {"method": "r²SCAN", "program": "our DFT code", "energy_above_hull_meV_per_atom": 79, "magnetic_order": "ferromagnetic"}, "run_times": {"this_property": ["Our DFT code, r²SCAN single point with Bader charges (10 atoms, 448 k-points, spin-polarised): 43 s on 16 vCPUs (Intel Xeon)."]}}